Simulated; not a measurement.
{"formula": "Rb2Li2SnO4", "space_group": "C2/m", "property": "relaxed structure and formation energy", "method": {"name": "r²SCAN", "program": "dft", "known_error": "On oxides and halides in our tests, it missed measured formation enthalpies by 0.07 eV per atom and volumes by 1% on average. Its competing phases and elements may have used any of our builds. Put on one zero, their energies agreed within 0.13 meV per atom in nine of ten, but about one magnetic run in fifty ended in another state."}, "notes": ["A learned potential took the relaxation's first steps, and DFT finished it. No distortion of lower symmetry was looked for, except any that an order of spins or orbitals brings, so the crystal may be unstable against one.", "The values with spin–orbit coupling rest on a further run, with no atom moved. All the others leave it out.", "The hull is built from a list of measured and predicted phases of these elements, in the same method. Most of those were relaxed by a learned potential and then loosely by DFT, which in a few left the potential's cell as it was.", "A label such as O1 counts that element's sites, in the structure's order.", "The formation energy is relative to bcc Rb, bcc Li, grey Sn and O₂ molecules.", "Our list of phases has no other structure of this formula, so none was compared.", "The gap in r²SCAN is typically 20 to 30% too narrow, by our tests."], "structure": {"cell": {"a": 12.105, "b": 3.321, "c": 6.436, "beta": 109.05}, "sites": [["Rb", "4i", 0.1408, 0, 0.5618], ["Li", "4i", 0.3194, 0, 0.0142], ["Sn", "2a", 0, 0, 0], ["O", "4i", 0.181, 0, 0.1248], ["O", "4i", 0.4833, 0, 0.204]], "relaxed_in": "r²SCAN", "before_relaxation": {"source": "a calculated one from the Alexandria database", "space_group": "C2/m", "cell": {"a": 12.296, "b": 3.384, "c": 6.539, "beta": 109.36}, "sites": [["Rb", "4i", 0.1405, 0, 0.5625], ["Li", "4i", 0.3199, 0, 0.0125], ["Sn", "2a", 0, 0, 0], ["O", "4i", 0.1815, 0, 0.1265], ["O", "4i", 0.4837, 0, 0.2047]]}}, "values": {"formation_energy_eV_per_atom": -1.83, "energy_above_hull_meV_per_atom": 18, "cohesive_energy_eV_per_atom": 3.97, "band_gap_eV": 3.34, "gap_is_direct": false, "least_direct_gap_eV": 3.63, "density_g_per_cm3": 4.99, "volume_Å3_per_atom": 13.59, "magnetic_order": "none", "formation_energy_with_spin_orbit_eV_per_atom": -1.827, "band_gap_with_spin_orbit_eV": 3.34, "least_direct_gap_with_spin_orbit_eV": 3.63, "dimensions_of_bonding": 3, "is_polar": false, "nearest_neighbours_Å": {"Li–O": 1.89, "Sn–O": 2.07, "Rb–O": 2.94}, "neighbours": {"Rb": "7 O at 2.94 to 3.01 Å and 3 Li (1 at 3.01 and 2 at 3.09 Å) [1 more O at 3.49 Å]", "Li": "4 O (2 at 1.89, 1 at 1.96 and 1 at 2.02 Å) [LiO₄ tetrahedron, angles 98 to 124°]", "Sn": "6 O (2 at 2.07 and 4 at 2.17 Å) [SnO₆ octahedron, angles 80 to 100°]", "O1": "3 Li (2 at 1.89 and 1 at 2.02 Å), 1 Sn at 2.07 Å and 3 Rb (2 at 2.94 and 1 at 3.01 Å)", "O2": "1 Li at 1.96 Å, 2 Sn at 2.17 Å and 4 Rb (2 at 2.96 and 2 at 2.97 Å)"}, "shortest_distances_of_other_pairs_Å": {"Li–Li": 2.33, "Li–Sn": 2.77, "Rb–Rb": 3.24, "Sn–Sn": 3.32, "Rb–Sn": 3.46}, "lowest_mixture_of_other_formulas": [{"formula": "Rb2Li14Sn3O14", "space_group": "Immm", "share_of_atoms": 0.524, "formation_energy_eV_per_atom": -2.004, "structure_is_by_analogy": true}, {"formula": "Rb4SnO4", "space_group": "P-1", "share_of_atoms": 0.286, "formation_energy_eV_per_atom": -1.623, "structure_is_from": "the Materials Project"}, {"formula": "Rb2SnO3", "space_group": "Cmc2_1", "share_of_atoms": 0.191, "formation_energy_eV_per_atom": -1.756, "structure_is_from": "the Materials Project"}], "energy_above_that_mixture_meV_per_atom": 18}, "notes_on_the_results": {"notes": ["Through its 4 O, Li shares edges with 2 Li and 2 Sn, and corners with 2 Li (Li–O–Li 123°) and 1 Sn. Through its 6 O, Sn shares edges with 4 Li and 2 Sn, and corners with 2 Li. That count leaves out Rb.", "No moments survive from a start with parallel spins.", "The band gap is indirect, from the zone-boundary point k = (1, 0, −0.5) to Γ. The least direct gap lies at Γ. Here k is in the reciprocal axes of the conventional cell."]}, "run_times": {"relaxation_and_ground_state": ["The learned potential PET-MAD, first guess at the structure, which DFT may not use (9 atoms): 13 s on 4 vCPUs (AMD EPYC).", "r²SCAN single point, 3 runs (9 atoms): from 5 s (60 k-points) to 12 s (360 k-points) on 4 vCPUs (Intel Xeon), summing to 29 s.", "r²SCAN relaxation (9 atoms, 80 k-points, 5 steps): 11 s on 4 vCPUs (Intel Xeon).", "r²SCAN single point with band energies, 2 runs (9 atoms, 80 k-points): 7 s (bands at 10 k-points) and 14 s (bands at 139 k-points) on 4 vCPUs (Intel Xeon).", "r²SCAN+SOC single point with band energies (9 atoms, 60 k-points, bands at 12 k-points): 5 s on 16 vCPUs (Intel Xeon).", "Together these used 6.3 vCPU-minutes."]}}